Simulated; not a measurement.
{"what": "The least recoil energy that knocks Cl off a surface, as in sputtering and in the ion step of plasma atomic layer etching", "surface": "amorphous HfO₂ with 6.7 OH per nm², then modified (OH replaced by Cl: 2 in the cell, or 1.7 per nm²)", "kick": "It's given to the Cl atom, along the outward normal.", "series": "Other records change the material, its ending, the modifier, its coverage, the kicked atoms or the angle.", "method": "Born–Oppenheimer molecular dynamics in plane-wave PAW DFT, with r²SCAN in VASP, a cutoff of 400 eV and no dipole correction. It has Γ alone, Gaussian smearing of 0.08 eV, whose free energy it follows, and the PAW files Cl, H, Hf_pv and O.", "search": "The kicked atoms are given one common velocity, and the rest start still, at 0 K. Velocity Verlet moves them on VASP's forces, with no thermostat and a time step that keeps each move under about 0.1 Å. As bonds stretch, the electrons are solved again from spin-polarised starts, and a lower state is taken. A trial near the threshold then goes back to about where that state became the lower. The energy that it still gains is added to the outward motion of the kicked atoms and their ligands. A trial ends once the leading atom has turned back, or has come clear, with whatever it carries, by 2.5 Å more than the covalent radii's sum and at least 4 Å, or by 0.8 Å less once it's over the whole slab and pulled by under 0.2 eV/Å. One that does neither in 1.6 ps or 700 steps, or that nears the slab's next image, counts as not leaving. One that is clear counts as leaving if it has energy to spare. That is its kinetic energy along the normal, less the binding that remains and the numerical drift of the total energy, of which a hot molecule, or one with atoms that weren't kicked, is charged only its rise's share. The binding comes from the slab and the fragment calculated apart, each neutral and as it stands. Kicks are tried until one that takes it off and one that doesn't lie within 6%. That assumes that a stronger kick never does less, which can fail where the atom runs into others or can take them with it. Where that seemed likely, a weaker kick was tried too.", "limits": "This is one site and one direction, and counts only the first flight. What leaves is taken to be neutral, and the electrons stay in their lowest state that was found. Their total spin is free to change, which a real flight may be too quick for, and would then cost more. There are no vibrations, which would spread the threshold, and no spin–orbit coupling, which would lower it for a heavy open-shell atom. It isn't the ion energy at which sputtering begins, since an ion passes on only part of its energy, and that has to be turned outwards.", "check_against_measurements": "Three thresholds in r²SCAN were checked against electron-beam damage. A threshold's largest part is the energy to free an atom, which was checked by 24 elements' cohesive energies, without zero-point or spin–orbit terms. In r²SCAN those are a mean of 0.36 eV (6%) off, and the differences between elements 0.51 eV (25%), of which 94% have the right sign. The three thresholds meet the marks that were set beforehand, and those differences miss theirs, of 20%. Neither check has a surface of this sort, so it's unchecked.", "slab": "Hf₂₈Cl₂H₁₂O₆₁, over 119 Å². The slab was cut from a glass that the learned potential PET-MAD-S 1.6 quenched from the melt, and that r²SCAN+rVV10 relaxed to zero stress. Its lower part is held, and carries three split water molecules. That potential placed the water, and annealed the slab, and r²SCAN+rVV10 then chose among several forms. Of the surface before its modification: This is one patch of 1.2 nm² of one glass, whose sites differ from each other and from other patches'. The modified layer is the lowest, in r²SCAN+rVV10 in our DFT code, of those that learned potentials proposed after 5,017 trial structures. A plasma leaves a layer that is less ordered, and often thicker. Its lattice is r²SCAN+rVV10's, from our DFT code. Its free atoms were relaxed in r²SCAN in VASP, to a largest force of 0.03 eV/Å.", "threshold_in_r²SCAN": {"eV": 6.75, "between_eV": [6.501, 6.859], "found": "where the spare energy vanishes, by interpolation", "the_Cl_leaves_just_above_it_as": "Cl", "ratio_to_the_frozen_removal_energy": 1.17}, "doubts": ["Some of these results are doubtful; see the notes after them."], "the_kicked_atoms": {"about": "In r²SCAN, before the kick. Bonds are judged by distance, up to 1.25 times the covalent radii's sum, but none is counted between a compound's cations, and only one for an H on a non-metal. Bader's charges scatter by about 0.1 e between like atoms.", "kicked_mass_Da": 35.5, "depth_of_the_Cl_under_the_highest_atom_Å": 2.32, "bonds_to_the_rest_Å": {"Cl–Hf": [2.69, 2.73]}, "Bader_charges_e": {"the_kicked_Cl": -0.73, "mean_of_the_atoms_that_hold_it": {"Hf": 2.62}}, "the_slab's_gap_on_these_k_points_eV": 4.38}, "frozen_removal_energy": {"about": "The energy to take the kicked atoms far away with every atom frozen, theirs and the slab's, as single points on the r²SCAN structure. The slab and the free atoms are each neutral, and each the lowest that a few starting spins led to. The other methods start from r²SCAN's electronic states, and only rVV10 has long-range dispersion. Nothing relaxes, so it's more than a desorption energy.", "eV": {"r²SCAN": 5.76, "r²SCAN+rVV10": 5.9, "PBEsol": 5.87, "RPBE": 5.22, "HSE06": 5.65}, "the_methods": "agree that it costs energy", "spread_eV": 0.68, "spread_%_of_r²SCAN's": 11.8, "moments_in_r²SCAN_μB": {"free Cl": 1, "the slab that is left": 1.0}}, "trials_in_r²SCAN": [{"kick_eV": 6.501, "outcome": "Cl comes clear, but would fall back", "after_fs": 78, "steps_calculated": 52, "highest_rise_Å": 3.63, "kinetic_energy_along_the_normal_eV": 2.34, "binding_that_remains_eV": 2.52, "spare_eV": -0.26, "drift_of_the_total_energy_%_of_the_kick": 1.2}, {"kick_eV": 6.859, "outcome": "Cl leaves", "after_fs": 75, "steps_calculated": 50, "highest_rise_Å": 3.64, "kinetic_energy_along_the_normal_eV": 2.69, "binding_that_remains_eV": 2.5, "spare_eV": 0.11, "drift_of_the_total_energy_%_of_the_kick": 1.2}, {"kick_eV": 7.236, "outcome": "Cl leaves", "after_fs": 72, "steps_calculated": 48, "highest_rise_Å": 3.64, "kinetic_energy_along_the_normal_eV": 3.06, "binding_that_remains_eV": 2.48, "spare_eV": 0.49, "drift_of_the_total_energy_%_of_the_kick": 1.2}, {"kick_eV": 8.37, "outcome": "Cl leaves", "after_fs": 63, "steps_calculated": 43, "highest_rise_Å": 3.58, "kinetic_energy_along_the_normal_eV": 4.22, "binding_that_remains_eV": 2.5, "spare_eV": 1.64, "drift_of_the_total_energy_%_of_the_kick": 0.9}], "the_slowest_flight_that_left": {"about": "In r²SCAN, after the kick of 6.859 eV. The rise, the kinetic energy and the pull are along the normal, for the centre of mass of the kicked atoms with any ligands that hung on them, less any that have broken away. Their moment is that within the PAW spheres, which hold only part of it.", "columns": ["fs", "rise_Å", "kinetic_energy_eV", "the_cell's_potential_energy_eV", "pull_back_eV_per_Å", "moment_μB"], "rows": [[8.74, 0.53, 6.4, 0.45, 1.38, 0.0], [17.74, 1.04, 5.62, 1.17, 1.55, 0.0], [26.74, 1.52, 4.89, 1.81, 1.45, 0.0], [37.24, 2.04, 4.19, 2.44, 1.25, 0.0], [47.74, 2.53, 3.64, 2.97, 1.03, 0.0], [59.74, 3.04, 3.16, 3.47, 0.86, 0.0], [71.74, 3.52, 2.77, 3.84, 0.74, 0.0]], "hardest_pull_eV_per_Å": 1.56, "at_a_rise_of_Å": 0.96, "as_Cl_comes_clear": {"angle_from_the_normal_deg": 9, "kinetic_energy_of_its_sideways_motion_eV": 0.07, "kinetic_energy_of_the_slab_eV": 0.26, "largest_move_of_an_atom_of_the_slab_Å": 1.2}}, "least_energy_of_a_particle_that_could_give_the_kick": {"about": "By the kinematics of one elastic head-on collision, from the r²SCAN threshold. They hold only for one direct hit from behind the atom, as by an electron that has crossed a thin foil, and aren't thresholds for a plasma's ions.", "an_ion_eV": {"He": 18.5, "Ne": 7.3, "Ar": 6.78, "Kr": 8.08, "Xe": 10.1}, "an_electron_keV": 99.4}, "tests_of_the_method": {"The frozen removal energy in r²SCAN on a shifted 2×2 mesh": {"eV": 5.77, "difference_eV": 0.01, "difference_%": 0.2}, "The frozen removal energy in r²SCAN with harder or semicore PAW files at 600 eV": {"eV": 5.82, "difference_eV": 0.05, "difference_%": 0.9}}, "structure": {"about": "In Å, with atoms counted from 0.", "cell": [[11.045, 0.0, 0.0], [-0.301, 10.819, 0.0], [0.0, 0.0, 27.5]], "symbols": ["O", "O", "O", "Hf", "Hf", "O", "O", "O", "Hf", "O", "Hf", "Hf", "O", "O", "O", "O", "O", "Hf", "O", "Hf", "Hf", "O", "O", "O", "O", "O", "O", "Hf", "O", "O", "Hf", "O", "Hf", "Hf", "O", "Hf", "O", "O", "O", "Hf", "O", "H", "H", "O", "H", "H", "O", "H", "H", "O", "Hf", "O", "O", "O", "O", "O", "Hf", "Hf", "O", "O", "Hf", "O", "O", "Hf", "O", "O", "O", "O", "Hf", "O", "Hf", "O", "Hf", "O", "O", "O", "O", "Hf", "O", "Hf", "O", "Hf", "Hf", "O", "O", "O", "O", "Hf", "O", "O", "O", "Hf", "O", "H", "O", "H", "H", "H", "H", "Cl", "O", "Cl", "H"], "positions": [[4.261, 1.958, 4.916], [9.528, 8.735, 4.066], [10.165, 4.413, 4.75], [1.026, 4.792, 4.981], [-0.088, 9.996, 4.558], [4.146, 7.474, 2.655], [6.901, 8.256, 4.61], [1.971, 3.436, 3.627], [3.057, 7.979, 4.209], [5.046, 4.194, 6.951], [2.333, 1.742, 4.914], [5.618, 2.347, 6.356], [9.872, 0.572, 5.287], [7.57, 2.533, 5.751], [1.544, 9.102, 3.87], [0.983, 5.385, 6.872], [2.018, 6.307, 4.3], [8.725, 8.243, 5.782], [9.403, 6.454, 6.39], [8.717, 4.309, 6.109], [5.617, 9.168, 6.042], [10.53, 9.066, 6.431], [4.279, 2.08, 8.061], [5.564, 0.263, 6.567], [1.72, 0.124, 5.932], [3.958, 7.954, 6.117], [6.887, 7.56, 6.973], [8.797, 1.012, 6.78], [7.66, 9.826, 6.836], [9.74, 2.813, 7.216], [-0.152, 6.857, 7.828], [7.726, 4.499, 7.956], [0.732, 10.249, 7.7], [0.517, 3.438, 7.92], [1.548, 3.061, 6.13], [6.206, 5.764, 7.69], [1.466, 8.172, 7.661], [6.846, 1.814, 8.203], [5.192, 9.052, 8.168], [3.387, 7.977, 8.179], [6.962, 5.309, 5.578], [6.879, 6.044, 4.958], [6.892, 8.544, 3.691], [1.034, 0.885, 3.479], [0.503, 1.544, 3.021], [2.618, 3.776, 3.006], [4.565, 9.685, 4.312], [4.377, 10.627, 4.22], [3.936, 6.808, 2.0], [4.164, 6.157, 8.337], [4.064, 3.964, 8.823], [9.37, 8.084, 8.798], [10.012, 0.17, 8.211], [10.325, 5.059, 8.643], [5.821, 4.402, 9.589], [2.766, 10.191, 8.564], [5.254, 0.355, 8.674], [7.325, 8.719, 8.787], [0.999, 1.493, 8.362], [3.86, 2.79, 10.581], [7.441, 3.196, 9.559], [-0.022, 3.122, 10.214], [0.41, 6.876, 9.986], [4.477, 5.074, 12.913], [6.735, 6.865, 9.401], [0.424, 9.848, 9.735], [4.38, 0.217, 10.536], [6.706, 10.448, 9.63], [10.745, 1.038, 9.965], [8.342, 4.677, 10.774], [10.329, 5.11, 10.628], [8.84, 1.769, 10.134], [2.277, 10.142, 10.605], [2.068, 4.054, 9.153], [6.455, 1.97, 10.92], [7.882, 8.535, 10.909], [2.951, 8.141, 10.252], [10.012, 8.534, 10.706], [6.081, 6.123, 12.512], [7.467, 6.499, 11.208], [5.614, 3.303, 13.075], [7.885, 0.42, 11.317], [4.788, 1.666, 11.954], [1.571, 1.183, 11.046], [9.51, 10.459, 11.25], [5.933, 10.953, 12.596], [0.915, 4.957, 11.809], [1.939, 3.249, 11.055], [9.494, 6.756, 11.647], [3.404, 5.272, 11.165], [0.901, 8.58, 11.973], [2.044, 6.702, 11.359], [3.041, 6.772, 13.144], [0.895, 8.898, 12.887], [3.095, 3.091, 12.902], [2.734, 2.913, 13.782], [2.944, 7.063, 14.057], [6.589, 3.268, 13.109], [5.896, -0.665, 13.016], [8.693, 1.875, 13.233], [4.143, 5.178, 14.856], [3.288, -0.187, 13.199], [4.669, 4.723, 15.522]], "held_atoms": [0, 1, 2, 3, 4, 5, 6, 7, 8, 9, 10, 11, 12, 13, 14, 15, 16, 17, 18, 19, 20, 21, 22, 23, 24, 25, 26, 27, 28, 29, 30, 31, 32, 33, 34, 35, 36, 37, 38, 39, 40, 41, 42, 43, 44, 45, 46, 47, 48], "kicked_atoms": [101], "direction_of_the_kick": [0, 0, 1], "moves_of_over_0.2_Å_by_the_end_of_the_trial_at_6.859_eV": {"O 66": [-0.04, -0.13, 0.22], "O 90": [0.17, 0.17, 0.0], "H 95": [0.12, -0.23, 0.05], "H 98": [0.53, 0.84, 0.68], "Cl 101": [0.17, 0.22, 3.64], "H 102": [-0.33, 0.1, 0.19]}}, "notes_on_the_results": {"doubts": ["At 6.859 eV, Cl came clear with no moment, though it has an odd number of electrons when neutral. So it's probably an ion there, and the binding that remains, 2.50 eV (36% of the kick), includes the cost of making it neutral. As an ion, it may leave after a weaker kick."]}, "run_times": ["r²SCAN relaxation in VASP (103 atoms): 624 s on 32 vCPUs (AMD EPYC).", "single point in VASP (r²SCAN), 10 runs (102 to 103 atoms): 101 to 779 s each on 32 vCPUs (AMD EPYC, Intel Xeon).", "single points of a free atom or molecule in VASP, in several spin states (r²SCAN), 2 runs (1 atoms): 31 to 45 s each on 16 vCPUs (AMD EPYC).", "a leg of a r²SCAN trajectory in VASP, 4 runs (103 atoms): 3,249 to 4,098 s each on 32 vCPUs (AMD EPYC, Intel Xeon).", "single points in VASP (r²SCAN, r²SCAN+rVV10, PBEsol, RPBE), 2 runs (102 to 103 atoms): 234 to 314 s each on 32 vCPUs (AMD EPYC).", "single points of a free atom or molecule in VASP, in several spin states (r²SCAN, r²SCAN+rVV10, PBEsol, RPBE) (1 atoms): 41 s on 16 vCPUs (AMD EPYC).", "r²SCAN single point in VASP, with Bader's charges by critic2 (103 atoms): 106 s on 32 vCPUs (Intel Xeon).", "single points in VASP (r²SCAN, HSE06), 2 runs (102 to 103 atoms): 801 to 1,430 s each on 32 vCPUs (AMD EPYC, Intel Xeon).", "single points of a free atom or molecule in VASP, in several spin states (r²SCAN, HSE06) (1 atoms): 42 s on 16 vCPUs (Intel Xeon)."]}